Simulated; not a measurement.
{"formula": "Cs2KAlSb2", "space_group": "Ibam", "property": "relaxed structure and formation energy", "method": {"name": "r²SCAN+rVV10", "program": "dft"}, "notes": ["A learned potential took the relaxation's first steps, and DFT finished it. No distortion of lower symmetry was looked for, except any that an order of spins or orbitals brings, so the crystal may be unstable against one.", "The values with spin–orbit coupling rest on a further run, with no atom moved. All the others leave it out.", "The hull is built from a list of measured and predicted phases of these elements, in the same method. Most of those were relaxed by a learned potential and then loosely by DFT, which in a few left the potential's cell as it was.", "The formation energy is relative to bcc Cs, bcc K, fcc Al and rhombohedral Sb.", "Our list of phases has no other structure of this formula, so none was compared.", "The gap in r²SCAN+rVV10 is typically 20 to 30% too narrow, by our tests."], "structure": {"cell": {"a": 7.977, "b": 16.499, "c": 7.288}, "sites": [["Cs", "8j", 0.2525, 0.3278, 0], ["K", "4a", 0, 0, 0.25], ["Al", "4b", 0.5, 0, 0.25], ["Sb", "8j", 0.1839, 0.589, 0]], "relaxed_in": "r²SCAN+rVV10", "before_relaxation": {"source": "a calculated one from the Open Quantum Materials Database", "space_group": "Ibam", "cell": {"a": 8.333, "b": 16.659, "c": 7.385}, "sites": [["Cs", "8j", 0.2277, 0.3282, 0], ["K", "4a", 0, 0, 0.25], ["Al", "4b", 0.5, 0, 0.25], ["Sb", "8j", 0.1839, 0.5858, 0]]}}, "values": {"formation_energy_eV_per_atom": -0.617, "energy_above_hull_meV_per_atom": 0, "cohesive_energy_eV_per_atom": 2.59, "band_gap_eV": 1.38, "gap_is_direct": false, "least_direct_gap_eV": 1.44, "density_g_per_cm3": 3.98, "volume_Å3_per_atom": 39.97, "magnetic_order": "none", "formation_energy_with_spin_orbit_eV_per_atom": -0.618, "band_gap_with_spin_orbit_eV": 1.35, "least_direct_gap_with_spin_orbit_eV": 1.44, "dimensions_of_bonding": 3, "is_polar": false, "nearest_neighbours_Å": {"Al–Sb": 2.76, "K–Sb": 3.44, "Cs–Sb": 3.74}, "neighbours": {"Cs": "6 Sb at 3.74 to 4.70 Å, 2 K at 3.91 Å, 2 Al at 3.93 Å and 4 Cs (2 at 4.46 and 2 at 4.74 Å)", "K": "4 Sb at 3.44 Å, 2 K at 3.64 Å and 4 Cs at 3.91 Å", "Al": "4 Sb at 2.76 Å, 2 Al at 3.64 Å and 4 Cs at 3.93 Å", "Sb": "2 Al at 2.76 Å (83° apart), 2 K at 3.44 Å, 6 Cs at 3.74 to 4.70 Å and 5 Sb (1 at 4.15 and 4 at 4.68 Å)"}, "shortest_distances_of_other_pairs_Å": {"K–Al": 3.99}, "lowest_mixture_of_other_formulas": [{"formula": "Cs3Al2Sb3", "space_group": "P2_1/m", "share_of_atoms": 0.444, "formation_energy_eV_per_atom": -0.575, "structure_is_by_analogy": true}, {"formula": "Cs6K3AlSb4", "space_group": "P6_3/mmc", "share_of_atoms": 0.389, "formation_energy_eV_per_atom": -0.636, "structure_is_from": "the Materials Project"}, {"formula": "K3AlSb2", "space_group": "Ibam", "share_of_atoms": 0.167, "formation_energy_eV_per_atom": -0.564, "structure_is_from": "OQMD"}], "energy_above_that_mixture_meV_per_atom": -21}, "notes_on_the_results": {"notes": ["No moments survive from a start with parallel spins.", "The band gap is indirect, from a point near k = (0, 0.58, 0) to a point near k = (0, 0, 0.57). The least direct gap lies at Γ. Here k is in the reciprocal axes of the conventional cell."], "on_the_method": {"known_error": "On compounds with a large volume per atom in our tests, it missed measured formation enthalpies by 0.06 eV per atom and volumes by 1.7% on average. Its competing phases and elements may have used any of our builds. Put on one zero, their energies agreed within 0.13 meV per atom in nine of ten, but about one magnetic run in fifty ended in another state."}}, "run_times": {"relaxation_and_ground_state": ["The learned potential PET-MAD, first guess at the structure, which DFT may not use (12 atoms): 10 s on 4 vCPUs (Intel Xeon).", "r²SCAN+rVV10 single point, 2 runs (12 atoms, 16 k-points): 8 s and 24 s (spin-polarised) on 4 vCPUs (Intel Xeon).", "r²SCAN+rVV10 relaxation (12 atoms, 16 k-points, 6 steps): 21 s on 4 vCPUs (Intel Xeon).", "r²SCAN+rVV10 relaxation (12 atoms, 75 k-points, 2 steps): 10 s on 16 vCPUs (AMD EPYC).", "r²SCAN+rVV10 single point with band energies (12 atoms, 24 k-points, bands at 46 k-points): 9 s on 16 vCPUs (AMD EPYC).", "r²SCAN+rVV10 single point with band energies (12 atoms, 24 k-points, bands at 20 k-points): 17 s on 4 vCPUs (Intel Xeon).", "r²SCAN+rVV10+SOC single point with band energies (12 atoms, 16 k-points, bands at 11 k-points): 12 s on 16 vCPUs (AMD EPYC).", "Together these used 14 vCPU-minutes."]}}